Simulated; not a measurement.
{"formula": "Ca2LaY", "space_group": "P4mm", "property": "relaxed structure and formation energy", "method": {"name": "r²SCAN", "program": "dft", "known_error": "On alloys and other crystals with few anions or none in our tests, it missed measured formation enthalpies by 0.05 eV per atom and volumes by 1.5% on average. Its competing phases and elements may have used any of our builds. Put on one zero, their energies agreed within 0.13 meV per atom in nine of ten, but about one magnetic run in fifty ended in another state."}, "notes": ["A learned potential took the relaxation's first steps, and DFT finished it. No distortion of lower symmetry was looked for, except any that an order of spins or orbitals brings, so the crystal may be unstable against one.", "The hull is built from a list of measured and predicted phases of these elements, in the same method. Most of those were relaxed by a learned potential and then loosely by DFT, which in a few left the potential's cell as it was.", "In our tests the cohesive energies of 22 transition metals missed by 0.4 eV per atom on average, and a compound carries its elements' errors in proportion.", "The states at the Fermi level are averaged over about 0.1 eV.", "A label such as Ca1 counts that element's sites, in the structure's order.", "The formation energy is relative to fcc Ca, double hcp La and hcp Y (ferromagnetic in r²SCAN, unlike the real metal; the moments lower that metal by about 40 meV per Y atom).", "Our list of phases has no other structure of this formula, so none was compared.", "r²SCAN can give a metal moments that are too large, or that the real one lacks, and can choose the wrong order."], "structure": {"cell": {"a": 3.765, "c": 11.112}, "sites": [["Ca", "1a", 0, 0, 0], ["Ca", "1b", 0.5, 0.5, 0.27], ["La", "1a", 0, 0, 0.5296], ["Y", "1b", 0.5, 0.5, 0.752]], "relaxed_in": "r²SCAN", "before_relaxation": {"source": "a calculated one from the Alexandria database", "space_group": "P4mm", "cell": {"a": 3.78, "c": 10.679}, "sites": [["Ca", "1a", 0, 0, 0], ["Ca", "1b", 0.5, 0.5, 0.2697], ["La", "1a", 0, 0, 0.5327], ["Y", "1b", 0.5, 0.5, 0.7536]]}}, "values": {"formation_energy_eV_per_atom": 0.047, "energy_above_hull_meV_per_atom": 47, "cohesive_energy_eV_per_atom": 3.01, "band_gap_eV": 0.0, "states_at_fermi_level_per_eV_per_atom": 0.64, "unenhanced_sommerfeld_coefficient_mJ_per_K2_per_mol_of_atoms": 1.52, "density_g_per_cm3": 3.25, "volume_Å3_per_atom": 39.38, "magnetic_order": "ferromagnetic", "kind_of_order_is_decided_in_this_method": true, "net_moment_μB_per_formula_unit": 0.73, "dimensions_of_bonding": 3, "is_polar": true, "nearest_neighbours_Å": {"La–Y": 3.63, "Ca–Ca": 3.76}, "neighbours": {"Ca1": "8 Ca (4 at 3.76 and 4 at 4.01 Å) and 4 Y at 3.83 Å [cuboctahedron]", "Ca2": "8 Ca (4 at 3.76 and 4 at 4.01 Å) and 4 La at 3.93 Å [cuboctahedron]", "La": "4 Y at 3.63 Å, 4 La at 3.76 Å and 4 Ca at 3.93 Å [cuboctahedron]", "Y": "4 La at 3.63 Å, 4 Y at 3.76 Å and 4 Ca at 3.83 Å [cuboctahedron]"}, "lowest_mixture_of_other_formulas": [{"formula": "Ca", "share_of_atoms": 0.5}, {"formula": "La", "share_of_atoms": 0.25}, {"formula": "Y", "share_of_atoms": 0.25}], "energy_above_that_mixture_meV_per_atom": 47}, "run_times": {"relaxation_and_ground_state": ["The learned potential PET-MAD, first guess at the structure, which DFT may not use (4 atoms): 10 s on 4 vCPUs (Intel Xeon).", "r²SCAN single point, 10 runs: from 9 s (4 atoms, 288 k-points, light settings) to 63 s (8 atoms, 144 k-points, spin-polarised, light settings) on 4 vCPUs (AMD EPYC), summing to 5.4 min.", "r²SCAN single point (16 atoms, 121 k-points, spin-polarised, light settings): 25 s on 16 vCPUs (AMD EPYC).", "r²SCAN relaxation (4 atoms, 256 k-points, spin-polarised, 7 steps): 75 s on 4 vCPUs (AMD EPYC).", "r²SCAN relaxation, 7 runs (spin-polarised): from 47 s (4 atoms, 1,296 k-points, 4 steps) to 4.8 min (16 atoms, 324 k-points, 3 steps) on 16 vCPUs (AMD EPYC), summing to 11 min.", "r²SCAN single point with band energies (4 atoms, 1,296 k-points, bands at 149 k-points, spin-polarised): 32 s on 16 vCPUs (AMD EPYC).", "Together these used 3.8 vCPU-hours."]}}